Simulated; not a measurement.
{"formula": "AgNi5Se8", "space_group": "F-43m", "property": "magnetic ordering temperature, exchange couplings and magnons", "method": {"name": "r²SCAN linear response, with a classical Monte Carlo", "program": "The DFT code and UppASD 6.0.2"}, "notes": ["The spins are turned slightly, with all the electrons free to relax, and the energy is mapped on E = −Σ J e·e over pairs of unit vectors, so a positive J favours parallel spins.", "The Curie–Weiss temperature is much rougher than an ordering temperature, and can have the wrong sign where couplings compete.", "A coupling's neighbours are the number of such pairs that an atom of its first site has, on average.", "An element's sites are numbered as they come in the structure.", "The remaining notes are on the crystal's structure and ground state.", "Without a U, r²SCAN can turn an insulating sulfide or selenide with moments into a metal, as r²SCAN did GaV₄S₈ in our tests, though most such metals had no gap in HSE06 either.", "r²SCAN can give a metal moments that are too large, or that the real one lacks, and can choose the wrong order."], "caution": "Some of these results are doubtful; see the notes after them.", "values": {"curie_temperature_K": 268, "mean_field_temperature_K": 332, "curie_weiss_temperature_K": -153, "model_keeps_the_order": true, "magnon_bandwidth_meV": 377, "spin_wave_stiffness_meV_Å2": 2760, "exchange_stiffness_pJ_per_m": 5.6, "mean_spins_with_what_they_induce_μB": {"Ni1": 0.92, "Ni2": 0.56}, "chief_couplings": [{"pair": "Ni2–Ni2", "distance_Å": 3.6, "neighbours": 3, "spins": "parallel", "J_meV": 1.4}, {"pair": "Ni2–Ni2", "distance_Å": 3.6, "neighbours": 3, "spins": "parallel", "J_meV": 0.5}, {"pair": "Ni2–Ni2", "distance_Å": 6.23, "neighbours": 12, "spins": "parallel", "J_meV": -0.6}, {"pair": "Ni2–Ni2", "distance_Å": 7.19, "neighbours": 6, "spins": "parallel", "J_meV": 4.9}, {"pair": "Ni2–Ni2", "distance_Å": 7.19, "neighbours": 6, "spins": "parallel", "J_meV": 2.0}, {"pair": "Ni2–Ni2", "distance_Å": 8.04, "neighbours": 6, "spins": "parallel", "J_meV": 1.6}, {"pair": "Ni2–Ni2", "distance_Å": 8.04, "neighbours": 6, "spins": "parallel", "J_meV": 0.6}, {"pair": "Ni1–Ni2", "distance_Å": 4.22, "neighbours": 12, "spins": "opposed", "J_meV": -12.0}, {"pair": "Ni1–Ni1", "distance_Å": 7.19, "neighbours": 12, "spins": "parallel", "J_meV": -3.1}, {"pair": "Ni1–Ni1", "distance_Å": 10.17, "neighbours": 6, "spins": "parallel", "J_meV": 1.5}]}, "structure": {"cell": {"a": 10.173}, "sites": [["Ag", "4a", 0, 0, 0], ["Ni", "4c", 0.25, 0.25, 0.25], ["Ni", "16e", 0.6248, 0.6248, 0.6248], ["Se", "16e", 0.384, 0.384, 0.384], ["Se", "16e", 0.8589, 0.8589, 0.8589]], "relaxed_in": "r²SCAN", "starting_structure": "a calculated one from the Alexandria database"}, "ground_state": {"method": "r²SCAN", "program": "dft", "energy_above_hull_meV_per_atom": 32, "magnetic_order": "ferrimagnetic"}, "notes_on_the_results": {"notes": ["In this calculation it is a metal.", "All of one atom's couplings add up to: Ni1 +95.7, Ni2 +83.0 meV. In such a sum each counts as positive where it favours this order. The model fades them out between 12 and 24 Å, and each sum is of the faded ones, though the chief couplings are given whole. In the model, parallel spins lie 49 meV per spin above this order, with the structure held.", "In the model this order is stable against every small turn, so no spiral, canting or other order lies lower.", "Moments this small change their size as they turn, which the model leaves out, so the temperatures may be wrong by a factor of two or more. In a ferrimagnet the Curie–Weiss temperature describes only the susceptibility far above the transition, and says little about the transition itself.", "The magnons are from linear spin-wave theory without anisotropy. The higher magnons would be broadened by the electrons' spin flips. The model holds these small moments at a fixed size, so its magnons may be far off.", "The response is on a k-mesh of 343 points, with a smearing of 0.1 eV.", "A metal's distant couplings converge slowly. In our test on 142 metals of up to 16 atoms, by the force theorem, a k-mesh 1.5 times as fine, with the couplings faded out by 36 Å, changed the mean-field temperature by a median 1%. It changed those stiffnesses and magnon speeds that we would give as values by a median 3%, and one in ten by over 14%, and it reversed the order's stability against small turns in 9 of the metals."]}, "run_times": {"this_property": ["r²SCAN single point (14 atoms, 4×4×4 k-mesh, spin-polarised, light settings): 14 s on 4 vCPUs (AMD EPYC).", "r²SCAN single point with exchange couplings (14 atoms, 7×7×7 k-mesh, spin-polarised): 6.6 min on 16 vCPUs (Intel Xeon).", "UppASD, classical Heisenberg Monte Carlo temperature scan with the model's ground state and spin waves (5 spins and 2,728 couplings per cell, supercells of some thousands of spins): 3.3 min on 4 vCPUs (AMD EPYC).", "Together these used 2.0 vCPU-hours."]}}